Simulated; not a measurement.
{"material": "amorphous SiO₂/largely crystalline HfO₂ with an oxide layer of 75% Al and 25% Y", "family": "dipole layers between amorphous silica and largely crystalline hafnia", "design": {"dopant": "Al", "codopant": "Y", "share": 25}, "added_cations_1e14_per_cm2": {"Al": 5.44, "Y": 1.81}, "method": "Learned potentials made this structure. NEP89 quenched the two films, and PET-MAD relaxed them, and then, with every mass set to 25 u, melted the middle of the stack at 5000 K, held it at 3200 K for 4.5 ps, cooled it to 1400 K in 9 ps and then to 100 K, and relaxed it. r²SCAN at 500 eV (PAW, Γ point, dipole correction) then relaxed it for up to 12 steps, towards 0.12 eV/Å. Atoms tagged 0 stayed where the potentials put them, and those tagged 2 moved as one body. The undoped stacks' and crystalline oxides' values were calculated beforehand in the DFT code, with the same PAW files. A threshold shift is the vacuum step of a blank, which is the same stack with a layer of HfO₂, less this stack's.", "check_against_measurements": "This method missed its check: for six elements, differences between mean shifts were 0.32 V off, where 0.25 was allowed and predicting no change gives 0.44. That supports a large change's direction, and not its size. The other quantities are unchecked. Measured with Al alone, in other stacks: +40 mV for each 10¹⁴/cm² (Suarez-Segovia et al., IEEE Electron Device Letters), and +0.12 V for 0.56 nm of its oxide (Zheng et al., IEEE Transactions on Electron Devices, 2022). Measured with Y alone, in other stacks: −0.14 V for 0.1 nm of its oxide, and −0.22 V for 0.7 nm (Zheng et al., IEEE Transactions on Electron Devices, 2022).", "limits": "There is no silicon channel, gate metal or fixed charge, and the layer was put at the interface by hand. The potentials have no explicit long-range electrostatics. PET-MAD's energies favour large dipoles more than r²SCAN's do, so it probably exaggerates differences between layers. The slab's free faces can set its gap. The melt's height is fixed by an assumed volume for each oxide, which the added thickness mostly repeats.", "note": "This is one small glass. Its step scatters from glass to glass by 0.6 to 1.2 V, depending on the layer, so only the mean of many is a prediction. A state's shares are as the DFT code divides it among the atoms, and another division would give other shares.", "zero_of_the_shifts": "The blank only adds HfO₂ to HfO₂, which should shift nothing, yet its vacuum step lies 0.26 ± 0.05 V from that of the stack with no layer, for an unknown cause. So the zero of these shifts is unsure by about that much, and those from the blank were mostly more negative than the measured ones. This layer's mean shift is negative from the blank and positive from the stack with no layer, so the calculation doesn't show which way it moves a threshold.", "threshold_shift_of_all_cells_V": {"mean": -0.074, "standard_error": 0.081, "cells": 128, "mean_from_the_stack_with_no_layer": 0.19}, "r2SCAN": {"vacuum_step_hafnia_less_silica_eV": 0.246, "slab_gap_eV": 3.664, "highest_filled_state_shares": {"O": 0.96, "Si": 0.0, "Hf": 0.03, "Y": 0.0, "Al": 0.0}, "lowest_empty_state_shares": {"O": 0.67, "Si": 0.32, "Hf": 0.0, "Y": 0.0, "Al": 0.0}, "threshold_shift_V": -0.98, "largest_force_left_eV_per_angstrom": 0.089, "dopants": {"Al": {"effective_coordination_number": 3.93, "oxygen_bond_angstrom": 1.753, "share_of_its_oxygens_on_Si": 0.55, "share_of_its_oxygens_on_Hf": 0.45}, "Y": {"effective_coordination_number": 5.3, "oxygen_bond_angstrom": 2.277, "share_of_its_oxygens_on_Si": 0.4, "share_of_its_oxygens_on_Hf": 0.6}}, "Si_O_Si_bridges": 39, "oxygens_on_one_Si": 17, "O_O_bonds": 0}, "structure_from_the_learned_potentials": {"cell_angstrom": [10.5, 10.5, 29.0], "elements": "O O Si O O O O O O O Si O O O Si Si O O Si Si O O Si Si O O Si O Si Si O Si Si Si Si Si O Si Si O Si O Si O O O O O Si O O O O O O Si O O O O O O O Si O O Si O O O O O O Hf Hf Hf O O O Hf O O O O O Hf O O O Hf Hf Hf O O O Hf O O O O O Hf O O O O O O O Hf O O O O Hf O Hf O O Hf Hf O O O Hf O O O O O Hf O Hf Hf Hf Hf O Hf O O O Hf O Hf O Y O Al O Al O O O O Y Al O Al O Al O Al O O", "tags": "10100010110100101111011010000011100011111111101011110000100000100001011122112221211122111112122221211212212122121111121221112222222111121112222111111111111111111111", "positions_angstrom": [[8.724, 8.869, 10.146], [10.096, 2.97, 6.229], [2.056, 10.42, 11.169], [10.276, 7.886, 8.352], [8.275, 9.634, 7.709], [0.673, 5.413, 7.471], [8.671, 5.559, 10.156], [6.567, 9.819, 5.564], [0.663, 5.867, 9.761], [1.071, 0.811, 12.045], [7.968, 6.648, 6.578], [6.585, 4.211, 15.84], [10.433, 0.871, 7.774], [6.603, 4.826, 8.57], [5.316, 3.408, 16.511], [10.237, 1.318, 6.219], [5.331, 2.556, 12.771], [9.482, 8.111, 12.558], [8.626, 9.235, 11.727], [3.749, 2.853, 12.696], [8.426, 7.992, 5.722], [3.401, 0.651, 10.617], [7.824, 3.508, 14.977], [3.906, 7.888, 8.128], [2.358, 6.667, 11.807], [9.047, 0.356, 5.595], [1.273, 0.52, 8.605], [5.052, 3.951, 6.748], [8.095, 9.594, 6.096], [8.754, 8.41, 8.661], [0.006, 7.06, 17.663], [3.343, 7.816, 11.338], [3.241, 2.126, 9.932], [2.573, 0.771, 6.065], [4.541, 2.48, 7.199], [5.128, 10.182, 6.229], [2.49, 9.104, 11.948], [10.33, 0.824, 13.066], [6.281, 7.627, 12.056], [4.712, 7.785, 12.195], [7.271, 5.916, 9.576], [4.194, 4.369, 17.104], [1.836, 4.384, 14.431], [3.291, 3.169, 11.146], [3.178, 4.14, 13.55], [2.347, 10.496, 7.5], [7.322, 1.967, 14.731], [4.578, 6.407, 7.979], [10.039, 4.648, 9.948], [10.124, 3.756, 11.229], [6.441, 6.815, 10.562], [9.116, 0.191, 12.167], [7.896, 7.128, 8.147], [5.435, 1.147, 6.911], [3.135, 2.264, 6.403], [9.962, 4.317, 7.191], [7.021, 9.081, 11.917], [4.354, 2.448, 8.806], [2.32, 7.533, 7.889], [6.473, 6.124, 6.221], [8.878, 5.3, 6.468], [1.109, 0.936, 5.384], [3.849, 8.167, 9.759], [0.96, 6.769, 8.365], [9.624, 3.639, 8.638], [4.681, 8.892, 7.114], [5.628, 5.337, 7.372], [1.797, 1.979, 9.17], [3.78, 10.468, 5.305], [7.003, 6.934, 13.282], [3.096, 1.57, 13.467], [1.165, 9.994, 9.83], [5.866, 5.664, 21.684], [7.121, 2.162, 23.266], [10.226, 1.812, 16.13], [5.372, 2.186, 19.516], [8.59, 5.666, 21.871], [5.867, 2.162, 21.684], [5.829, 0.413, 23.64], [1.83, 7.018, 16.834], [5.828, 7.419, 23.64], [4.431, 0.424, 20.105], [1.985, 5.763, 15.247], [7.303, 3.356, 19.58], [0.574, 3.914, 23.632], [9.706, 7.414, 22.159], [9.155, 3.474, 15.936], [7.249, 7.342, 20.272], [4.568, 2.486, 15.382], [7.206, 10.154, 16.008], [8.613, 1.949, 18.957], [7.124, 9.161, 23.266], [3.784, 7.003, 17.274], [3.342, 2.165, 21.88], [5.87, 9.159, 21.682], [9.704, 3.914, 22.158], [0.575, 0.414, 23.633], [0.174, 0.17, 14.519], [8.591, 9.163, 21.872], [1.76, 0.091, 19.621], [8.437, 1.156, 17.068], [4.454, 7.417, 22.17], [6.647, 8.154, 16.411], [8.271, 7.412, 23.689], [3.016, 3.914, 23.692], [5.77, 2.304, 17.6], [5.828, 3.916, 23.641], [0.169, 2.231, 18.014], [8.269, 3.914, 23.684], [1.866, 9.163, 23.265], [8.272, 9.337, 14.696], [0.574, 7.414, 23.633], [1.852, 5.51, 18.517], [0.032, 10.066, 17.065], [6.945, 5.417, 19.817], [0.579, 4.821, 13.482], [1.377, 2.04, 19.633], [0.617, 5.658, 21.676], [5.912, 6.113, 18.279], [1.868, 5.662, 23.264], [7.123, 5.664, 23.265], [3.926, 7.322, 20.077], [7.039, 0.772, 19.529], [4.962, 4.22, 20.019], [9.705, 0.415, 22.16], [3.339, 9.167, 21.88], [3.015, 0.415, 23.695], [3.34, 5.666, 21.878], [0.614, 2.162, 21.678], [8.271, 0.413, 23.687], [4.455, 0.415, 22.171], [9.714, 0.502, 19.957], [0.047, 9.287, 18.903], [3.407, 9.202, 19.53], [7.011, 9.186, 19.718], [4.456, 3.916, 22.168], [10.14, 3.746, 20.044], [3.838, 5.382, 18.74], [8.444, 8.944, 18.352], [0.616, 9.159, 21.678], [8.587, 2.163, 21.871], [1.868, 2.164, 23.264], [3.014, 7.414, 23.693], [0.009, 5.711, 19.396], [5.309, 9.025, 18.553], [0.939, 7.074, 13.475], [10.122, 7.53, 20.112], [2.902, 1.854, 15.182], [9.996, 2.28, 13.611], [9.719, 3.851, 12.91], [1.636, 8.304, 15.26], [3.107, 2.754, 19.202], [8.187, 4.267, 13.604], [5.644, 0.029, 14.949], [8.48, 6.919, 16.965], [8.394, 7.73, 13.991], [8.643, 5.514, 18.657], [5.689, 1.595, 14.19], [9.443, 6.826, 15.004], [5.388, 7.614, 17.456], [1.969, 8.565, 18.283], [1.183, 9.885, 15.763], [1.568, 3.07, 15.367], [2.248, 0.657, 16.183]]}, "structure_after_r2SCAN": {"cell_angstrom": [10.5, 10.5, 29.0], "elements": "O O Si O O O O O O O Si O O O Si Si O O Si Si O O Si Si O O Si O Si Si O Si Si Si Si Si O Si Si O Si O Si O O O O O Si O O O O O O Si O O O O O O O Si O O Si O O O O O O Hf Hf Hf O O O Hf O O O O O Hf O O O Hf Hf Hf O O O Hf O O O O O Hf O O O O O O O Hf O O O O Hf O Hf O O Hf Hf O O O Hf O O O O O Hf O Hf Hf Hf Hf O Hf O O O Hf O Hf O Y O Al O Al O O O O Y Al O Al O Al O Al O O", "tags": "10100010110100101111011010000011100011111111101011110000100000100001011122112221211122111112122221211212212122121111121221112222222111121112222111111111111111111111", "positions_angstrom": [[8.762, 8.878, 10.136], [10.096, 2.97, 6.229], [2.173, 10.351, 11.101], [10.276, 7.886, 8.352], [8.275, 9.634, 7.709], [0.673, 5.413, 7.471], [8.696, 5.526, 10.148], [6.567, 9.819, 5.564], [0.685, 5.866, 9.756], [1.311, 0.85, 11.988], [7.968, 6.648, 6.578], [6.957, 4.043, 15.857], [10.433, 0.871, 7.774], [6.603, 4.826, 8.57], [5.684, 3.232, 16.473], [10.237, 1.318, 6.219], [5.63, 2.539, 12.622], [9.599, 7.936, 12.481], [8.78, 9.137, 11.745], [4.037, 2.794, 12.625], [8.426, 7.992, 5.722], [3.5, 0.56, 10.485], [8.176, 3.368, 14.986], [3.906, 7.888, 8.128], [2.506, 6.589, 11.802], [9.047, 0.356, 5.595], [1.273, 0.52, 8.605], [5.052, 3.951, 6.748], [8.095, 9.594, 6.096], [8.754, 8.41, 8.661], [0.537, 6.971, 17.6], [3.449, 7.769, 11.345], [3.272, 2.071, 9.923], [2.573, 0.771, 6.065], [4.541, 2.48, 7.199], [5.128, 10.182, 6.229], [2.559, 9.047, 11.91], [10.602, 0.704, 13.038], [6.388, 7.625, 12.094], [4.819, 7.825, 12.199], [7.29, 5.888, 9.594], [4.627, 4.226, 17.105], [2.147, 4.245, 14.399], [3.412, 3.089, 11.14], [3.49, 4.058, 13.513], [2.347, 10.496, 7.5], [7.615, 1.84, 14.672], [4.578, 6.407, 7.979], [10.073, 4.637, 9.947], [10.232, 3.724, 11.202], [6.5, 6.82, 10.577], [9.41, 0.056, 12.135], [7.896, 7.128, 8.147], [5.435, 1.147, 6.911], [3.135, 2.264, 6.403], [9.962, 4.317, 7.191], [7.167, 9.056, 11.961], [4.354, 2.448, 8.806], [2.32, 7.533, 7.889], [6.473, 6.124, 6.221], [8.878, 5.3, 6.468], [1.109, 0.936, 5.384], [3.9, 8.152, 9.751], [0.96, 6.769, 8.365], [9.624, 3.639, 8.638], [4.681, 8.892, 7.114], [5.628, 5.337, 7.372], [1.808, 1.964, 9.192], [3.78, 10.468, 5.305], [7.11, 6.891, 13.299], [3.473, 1.461, 13.37], [1.202, 9.963, 9.808], [6.487, 5.557, 21.632], [7.742, 2.055, 23.213], [10.62, 1.649, 16.07], [5.931, 2.072, 19.464], [9.21, 5.559, 21.818], [6.488, 2.056, 21.631], [6.45, 0.306, 23.588], [2.366, 6.912, 16.795], [6.448, 7.312, 23.587], [4.997, 0.323, 20.048], [2.254, 5.591, 15.26], [7.848, 3.222, 19.411], [1.195, 3.808, 23.579], [10.326, 7.307, 22.106], [9.52, 3.301, 15.906], [7.799, 7.219, 20.202], [4.928, 2.4, 15.282], [7.498, 10.175, 15.804], [9.13, 1.789, 18.868], [7.744, 9.054, 23.213], [4.325, 6.865, 17.169], [3.962, 2.058, 21.827], [6.49, 9.052, 21.63], [10.324, 3.807, 22.105], [1.196, 0.307, 23.58], [0.578, 0.032, 14.444], [9.212, 9.056, 21.819], [2.32, 0.024, 19.538], [8.851, 0.984, 16.964], [5.074, 7.31, 22.117], [7.138, 8.137, 16.34], [8.891, 7.305, 23.636], [3.636, 3.807, 23.639], [6.122, 2.059, 17.504], [6.448, 3.81, 23.588], [0.627, 2.113, 17.909], [8.889, 3.807, 23.632], [2.487, 9.056, 23.213], [8.566, 9.33, 14.509], [1.194, 7.307, 23.58], [2.39, 5.446, 18.456], [0.527, 9.963, 17.012], [7.492, 5.308, 19.728], [0.874, 4.656, 13.462], [1.859, 1.974, 19.562], [1.238, 5.551, 21.623], [6.461, 6.021, 18.192], [2.488, 5.555, 23.212], [7.743, 5.557, 23.213], [4.488, 7.215, 20.007], [7.573, 0.65, 19.474], [5.55, 4.112, 19.956], [10.325, 0.308, 22.107], [3.96, 9.06, 21.827], [3.636, 0.308, 23.642], [3.96, 5.559, 21.826], [1.235, 2.055, 21.625], [8.891, 0.306, 23.634], [5.076, 0.308, 22.118], [10.297, 0.423, 19.905], [0.616, 9.194, 18.866], [3.948, 9.114, 19.488], [7.521, 9.068, 19.672], [5.076, 3.81, 22.116], [10.74, 3.636, 19.983], [4.358, 5.277, 18.731], [9.032, 8.835, 18.41], [1.237, 9.052, 21.625], [9.208, 2.056, 21.819], [2.489, 2.057, 23.211], [3.634, 7.307, 23.64], [0.566, 5.61, 19.334], [5.833, 8.909, 18.492], [1.089, 6.939, 13.534], [10.735, 7.422, 20.064], [3.295, 1.701, 15.086], [10.225, 2.14, 13.603], [9.99, 3.726, 12.911], [2.004, 8.143, 15.192], [3.565, 2.768, 19.222], [8.488, 4.174, 13.63], [5.928, -0.059, 14.72], [8.988, 6.946, 17.02], [8.548, 7.64, 13.984], [9.196, 5.43, 18.608], [5.986, 1.534, 14.024], [9.699, 6.792, 14.944], [5.901, 7.511, 17.381], [2.526, 8.458, 18.232], [1.625, 9.743, 15.678], [1.927, 2.878, 15.274], [2.774, 0.442, 16.061]]}, "run_times": ["melt and quench of 2 cells with the learned potential PET-MAD, 64 runs (164 atoms): 2,008 to 5,995 s each on 4 vCPUs (AMD EPYC, Intel Xeon).", "r²SCAN relaxation, 128 runs (164 atoms): 88 to 833 s each on 16 vCPUs (AMD EPYC, Intel Xeon).", "HSE06 single point, 4 runs (164 atoms): 411 to 614 s each on 16 vCPUs (AMD EPYC)."]}